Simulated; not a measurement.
{"formula": "SrCa4P8", "space_group": "C2/m", "property": "point defect", "of": {"defect": "Si on P's site", "site": ["P", "4i", 0.4486, 0, 0.3386]}, "method": {"name": "HSE06 supercell at one k-point, with the atoms held where r²SCAN left them after a search in PBEsol, and corrected for its size", "program": "VASP 6.6.1, with our DFT code for the band gap and the permittivities, and pydefect 0.10.1 for the correction"}, "notes": ["Only the nearest neighbours are listed, so longer bonds may be left out.", "The remaining notes are on the crystal's structure and ground state.", "The gap in r²SCAN is typically 20 to 30% too narrow, by our tests."], "caution": "Some of these results are doubtful; see the notes after them.", "structure": {"cell": {"a": 6.993, "b": 11.929, "c": 7.545, "beta": 107.18}, "sites": [["Sr", "2a", 0, 0, 0], ["Ca", "4g", 0, 0.3262, 0], ["Ca", "4h", 0, 0.1645, 0.5], ["P", "4i", 0.2805, 0, 0.7425], ["P", "4i", 0.4486, 0, 0.3386], ["P", "8j", 0.2221, 0.3453, 0.7332]], "relaxed_in": "r²SCAN", "starting_structure": "a calculated one, made by putting other elements into a structure from the Materials Project or the Crystallography Open Database and relaxing it with the learned potential PET-OMat"}, "values": {"host_band_gap_eV": 1.87, "stable_charges": [1, 0, -1], "transition_levels": [{"charges": "+1/0", "above_valence_band_eV": 0.05, "below_conduction_band_eV": 1.82}, {"charges": "0/-1", "above_valence_band_eV": 0.05, "below_conduction_band_eV": 1.82}]}, "ground_state": {"method": "r²SCAN", "program": "our DFT code", "energy_above_hull_meV_per_atom": 7, "magnetic_order": "none"}, "notes_on_the_results": {"notes": ["Charges from +1 to −1 were calculated, in a supercell of 52 atoms whose images lie 11.0 Å apart. There, at one mean-value k-point, away from Γ, VASP relaxed eleven defect structures with PBEsol, and then, with r²SCAN, the best at each charge that the defect held. A relaxation stops, often at its first step in the second functional, once it is predicted to gain under 4 meV more in the first or 8 meV in the second, and that gain is counted. One that runs out of steps may have up to 50 meV left. The size correction (after Kumagai and Oba) uses a static permittivity of 14.0 to 15.9 by axis. Of three sites it is on the one that is lowest at a charge of −1, by 2.45 and 2.49 eV in PBEsol. Its other charges were started only there, and on another site its levels may differ.", "VASP then ran HSE06 on three of the defect's structures and on the perfect cell, with the atoms held. Those are the states that were stable in r²SCAN or might become so, and the hybrid hasn't tested any other charge. The valence-band top is the perfect cell's highest level, moved by r²SCAN's step from its k-point to the true top, and the gap of 1.9 eV is HSE06's by our DFT code.", "As the Fermi level rises through the gap, the defect's charge goes from +1 to 0, then −1. (+1/0) lies 0.05 eV above the valence-band top and 1.82 eV below the conduction-band bottom. (0/−1) lies 0.05 eV above the valence-band top and 1.82 eV below the conduction-band bottom.", "Counting from the valence-band top, the study from r²SCAN's energies, in the same gap, has (+1/−1) at 0.12 eV.", "At a charge of −1, it has 4 P at 2.23 to 2.33 Å, where P had 4 P at 2.16 to 2.33 Å. At a charge of 0, with one unpaired electron and 66% of the atoms' spin on two P, it has 4 P at 2.21 to 2.32 Å, where P had 4 P at 2.16 to 2.33 Å. At a charge of +1, it has 3 P at 2.16 to 2.19 Å, where P had 4 P at 2.16 to 2.33 Å (of which 1 P is now 3.05 Å away), and lies 0.3 Å off the site.", "The charge 0 is stable by only 0.01 eV, which is within this method's error, so it may not be stable at all. The level (+1/0) lies so near the valence-band top that the charge +1 may not be stable."], "on_the_method": {"known_error": "Only two deep acceptors' levels were checked, which were 0.06 and 0.13 eV deeper than measured."}}, "run_times": {"this_property": ["Our DFT code, r²SCAN single point (13 atoms, 32 k-points): 6 s on 4 vCPUs (AMD EPYC).", "Our DFT code, HSE06 single point with band energies (13 atoms, 63 k-points, bands at 6 k-points): 4.2 min on 16 vCPUs (AMD EPYC).", "Our DFT code, r²SCAN single point with band energies (13 atoms, 63 k-points, bands at 4 k-points): 9 s on 4 vCPUs (AMD EPYC).", "Our DFT code, r²SCAN DFPT Γ-point phonons, permittivity and Born charges with their ground state (13 atoms, 84 k-points, further k-points of its own for the field's response): 66 s on 16 vCPUs (AMD EPYC).", "pydefect, finite-size charge corrections, 24 runs: 2 to 3 s each on 4 vCPUs, summing to 61 s.", "Its runs, timed or not, include those on the perfect crystal, and the semilocal search for the defect's structures."]}}